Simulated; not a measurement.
{"formula": "PdPtCl6", "space_group": "C2/m", "property": "effective masses", "method": {"name": "r²SCAN+rVV10 without spin–orbit coupling or phonons, as the bare bands' conductivity masses, averaged over each edge's carriers at 300 K", "program": "The DFT code and BoltzTraP2 26.3.1"}, "notes": ["A carrier's mass is the harmonic mean over directions.", "The distance to the next band is the least at one k-point, among the states within 0.1 eV of the edge.", "Spin–orbit coupling on its heavy atoms can change the masses markedly.", "Values are capped at 50 mₑ. A heavier mass is only rough, and the interpolation's noise can make it far too light.", "Coordinates of k are in the reciprocal axes of the conventional cell."], "caution": "Some of these results are doubtful; see the notes after them.", "values": {"electron_mass_mₑ": 1.8, "electron_masses_by_direction_mₑ": {"along c": 0.74, "along b": 3.8, "normal to the bc plane": "over 50"}, "electron_mass_within_layers_mₑ": 1.5, "electron_density_of_states_mass_mₑ": 7.1, "effective_density_of_conduction_states_at_300_K_per_cm3": 4.8e+20, "conduction_bottom_at": "near k = (0.22, 0.56, −0.5)", "distance_to_the_next_conduction_band_eV": 0.1, "hole_mass_mₑ": 1.5, "hole_masses_by_direction_mₑ": {"at 2° from c": 0.81, "at 2° from the normal to the bc plane": 1.3, "along b": "over 50"}, "hole_mass_within_layers_mₑ": 0.98, "hole_density_of_states_mass_mₑ": 3.9, "effective_density_of_valence_states_at_300_K_per_cm3": 1.9e+20, "valence_top_at": "near k = (0.51, 0.03, 0)", "distance_to_the_next_valence_band_eV": 0.42}, "structure": {"cell": {"a": 6.263, "b": 9.95, "c": 6.884, "beta": 123.27}, "sites": [["Pd", "2a", 0, 0, 0], ["Pt", "2c", 0, 0, 0.5], ["Cl", "4i", 0.4484, 0, 0.7251], ["Cl", "8j", 0.0018, 0.1588, 0.2494]], "relaxed_in": "r²SCAN+rVV10", "starting_structure": "a calculated one from the Alexandria database"}, "ground_state": {"method": "r²SCAN+rVV10", "program": "dft", "energy_above_hull_meV_per_atom": 30, "magnetic_order": "none"}, "notes_on_the_results": {"notes": ["Electrons, whose edge lies at a point near k = (0.22, 0.56, −0.5): 0.74 mₑ along c, 3.80 along b and 53 normal to the bc plane, with a harmonic mean of 1.84. Within the layers the mass runs from 0.74 mₑ along c to 53 normal to the bc plane, with a harmonic mean of 1.47, or 1.46 with the heavier counted as 50. Their density-of-states mass, with all bands and valleys, is 7.11 mₑ. At the edge's own wavevector, the next band lies 0.14 eV higher. Among the states within 0.1 eV of the edge, that vertical distance falls to about 0.10 eV.", "Holes, whose edge lies at a point near k = (0.51, 0.03, 0): 0.81 mₑ at 2° from c, 1.26 at 2° from the normal to the bc plane and 320 along b, with a harmonic mean of 1.47. Within the layers the mass runs from 0.81 mₑ at 2° from c to 1.26 at 2° from the normal to the bc plane, with a harmonic mean of 0.98. Their density-of-states mass, with all bands and valleys, is 3.87 mₑ. At the edge's own wavevector, the next band lies 0.72 eV lower. Among the states within 0.1 eV of the edge, that vertical distance falls to about 0.42 eV.", "HSE06 puts the conduction bottom near k = (0.29, 0.67, −0.5), so the electrons' masses may differ from these.", "The gap of these bands, 0.58 eV, is well under HSE06's with spin–orbit coupling, 1.78, so their edges may be other states than the real ones, or have other shapes.", "The remaining notes are on the crystal's structure and ground state.", "The crystal's relaxation moved far from the starting structure.", "The crystal lies 30 meV per atom above another structure of this formula, one from our own calculations in space group C2/c.", "In our tests on compounds of Rh, Ir, Pd, Pt or Au with oxygen or a halogen, so narrow a gap in r²SCAN+rVV10 was typically 45 to 65% narrower than HSE06's, which may itself be too wide."], "on_the_method": {"known_error": "These bands' gap is far from HSE06's, which our tests don't cover, and a light band's mass can then be off by a factor of two or more."}}, "run_times": {"this_property": ["r²SCAN+rVV10 single point with band energies, 5 runs (8 atoms, 135 k-points): from 7 s (bands at 88 k-points) to 22 s (bands at 320 k-points) on 16 vCPUs (Intel Xeon), summing to 69 s.", "r²SCAN+rVV10 single point with band energies (8 atoms, 135 k-points, bands at 2 k-points): 14 s on 4 vCPUs (Intel Xeon).", "BoltzTraP2, band interpolation and Boltzmann transport (8 atoms, 4 bands, 607 irreducible k-points): 9 s on 4 vCPUs (AMD EPYC).", "Together these used 20 vCPU-minutes."]}}